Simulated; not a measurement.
{"formula": "TlBa2PrCu2O7", "space_group": "P4/mmm", "property": "magnetic ground state among collinear orders", "method": {"name": "r²SCAN", "program": "our DFT code", "known_error": "On insulators without a U in our tests, it told rightly whether a magnet has a net moment or is an antiferromagnet in 124 of 135, missed measured ordered moments by 0.4 μB on average, and gave an order to 9 of 22 that really have none. Its competing phases and elements may have used one too. Put on one zero, their energies agreed within 0.13 meV per atom in nine of ten, but about one magnetic run in fifty ended in another state."}, "notes": ["The moments are spins alone, and a site's is that within a sphere whose radius is about 0.4 of its atom's shortest bond.", "The values with spin–orbit coupling rest on a further run, with no atom moved and the spins started along c. All the others leave it out. That run, and the one without it on the same k-points, are VASP's in r²SCAN, since our DFT code can't add it with our PAW files that hold 4f electrons in the core. VASP's hold them there too.", "Pr is calculated as trivalent, with its 4f electrons held in the core, so their moment and levels are left out. Its PAW file is pslibrary's, regenerated with an added f projector that was set by agreement with VASP.", "Pr's filled 4f level can really lie above the anions' bands, and narrow the gap greatly.", "The ground state's values with spin–orbit coupling are our DFT code's without it, plus the changes that VASP finds in r²SCAN, since our DFT code can't add it with our PAW files that hold 4f electrons in the core."], "caution": "Some of these results are doubtful; see the notes after them.", "values": {"magnetic_order_without_4f_moments": "antiferromagnetic", "kind_of_order_is_decided_in_this_method": true, "net_moment_without_4f_moments_μB_per_formula_unit": 0.0, "site_moments_without_4f_moments_μB": {"Cu": [0.49, -0.49]}, "with_spin_orbit": {"sizes_of_spin_moments_without_4f_moments_μB": {"Cu": 0.49}}, "without_it_on_the_same_k_points": {"sizes_of_spin_moments_without_4f_moments_μB": {"Cu": 0.49}}, "list_of_orders": [{"order": "the ground state's order (spins opposed in all of the Cu–Cu pairs at 3.46 Å, all at 3.89 Å and all at 9.24 Å)", "energy_meV_per_magnetic_atom": -49}, {"order": "spins opposed in all of the Cu–Cu pairs at 3.46 Å, all at 3.89 Å and none at 9.24 Å", "energy_meV_per_magnetic_atom": -49}, {"order": "spins opposed in none of the Cu–Cu pairs at 3.46 Å, all at 3.89 Å and all at 9.24 Å", "energy_meV_per_magnetic_atom": -45}, {"order": "spins opposed in none of the Cu–Cu pairs at 3.46 Å, all at 3.89 Å and none at 9.24 Å", "energy_meV_per_magnetic_atom": -45}, {"order": "parallel spins (0.2 μB on Cu)", "energy_meV_per_magnetic_atom": 0}]}, "structure": {"cell": {"a": 3.892, "c": 12.68}, "sites": [["Tl", "1a", 0, 0, 0], ["Ba", "2h", 0.5, 0.5, 0.2034], ["Pr", "1d", 0.5, 0.5, 0.5], ["Cu", "2g", 0, 0, 0.3638], ["O", "1c", 0.5, 0.5, 0], ["O", "2g", 0, 0, 0.1636], ["O", "4i", 0, 0.5, 0.3771]], "relaxed_in": "r²SCAN", "starting_structure": "a calculated one from the Open Quantum Materials Database"}, "ground_state": {"method": "r²SCAN", "program": "our DFT code", "energy_above_hull_meV_per_atom": 0}, "notes_on_the_results": {"notes": ["By their coarse meshes of k-points, the list's energies can be several meV off.", "Spins are opposed in all of the Cu–Cu pairs at 3.45 Å and in all at 3.89 Å. The spins form (112) layers 1.1 to 1.4 Å apart, two up and two down. The pairs that O bridges at over 140° are Cu–O–Cu at 3.89 Å (170°), all opposed.", "This is the lowest state found from 15 collinear starts. The list's distances and energies, per Cu, are from rougher runs with fewer k-points, on the structure relaxed from parallel spins. With the two compared states relaxed and with the full k-points, this state lies 54 meV per Cu below the state without moments. In the list, the state at 0 is a metal.", "Without a U, the gap in r²SCAN of a compound with moments on an open d shell can be several times too narrow."]}}